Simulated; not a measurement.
{"series": "Binding of NO₃⁻, to give M(I) with 1 × nitrate, at a net charge of 0", "what_changes": "the element M", "about": "These values are gathered from the members' own records, and the series may have further members that aren't given here. A pair of members is compared in the methods that have both. The methods disagree on it if two put it in opposite orders, each by more than any stated margin, and it's otherwise too close to tell if one is within that margin. Signs are counted likewise. A percentage is null where the mean size is within the margin. Agreement between methods doesn't show that they're right.", "quantities": [{"quantity": "log₁₀ K of binding, with 12 outer waters", "methods_and_checks": ["Single points in def2-TZVPD and SMD water, with any CCSD(T) in a local approximation (DLPNO) and near its basis limit, on B3LYP-D4's structures and vibrations of the lowest forms that a learned potential proposed, at 25 °C. Any CCSD(T) has ωB97M-V's outer waters. All methods share their arrangements, which scatter by about 6 kJ/mol a solute, so small differences between members may be chance. Against 553 binding constants that were measured, or follow from measured constants, ωB97M-V's values with 12 outer waters were 2.5 powers of ten off on average (50% of their mean size), with a mean error of +1.8. The other methods' average misses were: PBE0-D3(BJ) 3.3, r²SCAN-D4 2.9, CCSD(T) 2.5 (on 131). Between like-charged cases that differ only in the ion or the ligand, the 2741 changes were off by 67% of their measured mean size, and 92% of the 1754 of a power of ten or more had the right sign. Within one oxidation state, the 2708 changes were off by 67% of their measured mean size, and 92% of the 1736 of a power of ten or more had the right sign. The check of ωB97M-V, whose marks were 2 powers of ten, 50% and 85%, was missed."], "members": [{"member": "Cu", "note": "[Cu(H₂O)₄]⁺ + NO₃⁻ ⇌ [Cu(NO₃)(H₂O)₃] + H₂O.", "ωB97M-V": 0.1, "PBE0-D3(BJ)": 0.0, "r²SCAN-D4": 1.8, "CCSD(T)": 0.5}, {"member": "Ag", "note": "[Ag(H₂O)₄]⁺ + NO₃⁻ ⇌ [Ag(NO₃)(H₂O)₃] + H₂O. Its record lists a doubt.", "ωB97M-V": -0.8, "PBE0-D3(BJ)": -0.2, "r²SCAN-D4": -0.6}, {"member": "Au", "note": "[Au(H₂O)₂]⁺ + NO₃⁻ ⇌ [Au(NO₃)(H₂O)] + H₂O.", "ωB97M-V": -0.1, "PBE0-D3(BJ)": 0.0, "r²SCAN-D4": 0.5, "CCSD(T)": 1.6}], "agreement": {"margin": 0.5, "all methods": {"on_each_member's_sign": {"agree": 0, "disagree": 0, "too_close_to_tell": 3}, "on_each_pair's_order": {"agree": 0, "disagree": 1, "too_close_to_tell": 2}}, "PBE0-D3(BJ) against ωB97M-V": {"on_each_member's_sign": {"agree": 0, "disagree": 0, "too_close_to_tell": 3}, "on_each_pair's_order": {"agree": 0, "disagree": 0, "too_close_to_tell": 3}, "mean_difference": 0.2, "mean_absolute_difference_as_percent_of_the_mean_size": null, "mean_absolute_difference_in_changes_between_members_as_percent_of_their_mean_size": 77.8}, "r²SCAN-D4 against ωB97M-V": {"on_each_member's_sign": {"agree": 1, "disagree": 0, "too_close_to_tell": 2}, "on_each_pair's_order": {"agree": 2, "disagree": 0, "too_close_to_tell": 1}, "mean_difference": 0.833, "mean_absolute_difference_as_percent_of_the_mean_size": null, "mean_absolute_difference_in_changes_between_members_as_percent_of_their_mean_size": 166.7}, "CCSD(T) against ωB97M-V": {"on_each_member's_sign": {"agree": 0, "disagree": 0, "too_close_to_tell": 2}, "on_each_pair's_order": {"agree": 0, "disagree": 0, "too_close_to_tell": 1}, "mean_difference": 1.05, "mean_absolute_difference_as_percent_of_the_mean_size": null, "mean_absolute_difference_in_changes_between_members_as_percent_of_their_mean_size": null}}}, {"quantity": "log₁₀ K of binding, with no outer waters", "methods_and_checks": ["Single points in def2-TZVPD and SMD water, with any CCSD(T) in a local approximation (DLPNO) and near its basis limit, on B3LYP-D4's structures and vibrations of the lowest forms that a learned potential proposed, at 25 °C. Each species' form was chosen by ωB97M-V, allowing for outer waters, and so needn't be its lowest without them, or in another method. Against 553 binding constants that were measured, or follow from measured constants, ωB97M-V's values with no outer waters were 9.3 powers of ten off on average (185% of their mean size), with a mean error of +9.3. The other methods' average misses were: PBE0-D3(BJ) 10.0, r²SCAN-D4 10.1, LC-ωPBE-D3(BJ) 10.4, CCSD(T) 9.1 (on 188). Between like-charged cases that differ only in the ion or the ligand, the 2741 changes were off by 121% of their measured mean size, and 93% of the 1754 of a power of ten or more had the right sign. Within one oxidation state, the 2708 changes were off by 120% of their measured mean size, and 93% of the 1736 of a power of ten or more had the right sign. The check of ωB97M-V, whose marks were 2 powers of ten, 50% and 85%, was missed."], "members": [{"member": "Cu", "note": "[Cu(H₂O)₄]⁺ + NO₃⁻ ⇌ [Cu(NO₃)(H₂O)₃] + H₂O.", "ωB97M-V": 0.7, "PBE0-D3(BJ)": 1.0, "r²SCAN-D4": 2.3, "LC-ωPBE-D3(BJ)": 0.5, "CCSD(T)": 1.1}, {"member": "Ag", "note": "[Ag(H₂O)₅]⁺ + NO₃⁻ ⇌ [Ag(NO₃)(H₂O)₃] + 2 H₂O. Its record lists a doubt.", "ωB97M-V": 1.4, "PBE0-D3(BJ)": 1.7, "r²SCAN-D4": 1.5, "LC-ωPBE-D3(BJ)": 1.7, "CCSD(T)": 2.4}, {"member": "Au", "note": "[Au(H₂O)₂]⁺ + NO₃⁻ ⇌ [Au(NO₃)(H₂O)] + H₂O.", "ωB97M-V": 3.0, "PBE0-D3(BJ)": 3.4, "r²SCAN-D4": 4.8, "LC-ωPBE-D3(BJ)": 2.8, "CCSD(T)": 4.7}], "agreement": {"margin": 0.5, "all methods": {"on_each_member's_sign": {"agree": 2, "disagree": 0, "too_close_to_tell": 1}, "on_each_pair's_order": {"agree": 2, "disagree": 1}}, "PBE0-D3(BJ) against ωB97M-V": {"on_each_member's_sign": {"agree": 3, "disagree": 0}, "on_each_pair's_order": {"agree": 3, "disagree": 0}, "mean_difference": 0.333, "mean_absolute_difference_as_percent_of_the_mean_size": 19.6, "mean_absolute_difference_in_changes_between_members_as_percent_of_their_mean_size": 4.3}, "r²SCAN-D4 against ωB97M-V": {"on_each_member's_sign": {"agree": 3, "disagree": 0}, "on_each_pair's_order": {"agree": 2, "disagree": 1}, "mean_difference": 1.17, "mean_absolute_difference_as_percent_of_the_mean_size": 68.6, "mean_absolute_difference_in_changes_between_members_as_percent_of_their_mean_size": 73.9}, "LC-ωPBE-D3(BJ) against ωB97M-V": {"on_each_member's_sign": {"agree": 2, "disagree": 0, "too_close_to_tell": 1}, "on_each_pair's_order": {"agree": 3, "disagree": 0}, "mean_difference": -0.0333, "mean_absolute_difference_as_percent_of_the_mean_size": 13.7, "mean_absolute_difference_in_changes_between_members_as_percent_of_their_mean_size": 21.7}, "CCSD(T) against ωB97M-V": {"on_each_member's_sign": {"agree": 3, "disagree": 0}, "on_each_pair's_order": {"agree": 3, "disagree": 0}, "mean_difference": 1.03, "mean_absolute_difference_as_percent_of_the_mean_size": 60.8, "mean_absolute_difference_in_changes_between_members_as_percent_of_their_mean_size": 56.5}}}, {"quantity": "the product's shortest bond from the centre to that ligand, in Å", "methods_and_checks": ["B3LYP-D4 in C-PCM water, with no outer waters. Each species' form was chosen by ωB97M-V, allowing for outer waters, and so needn't be its lowest without them, or in another method."], "members": [{"member": "Cu", "note": "In [Cu(NO₃)(H₂O)₃].", "B3LYP-D4": 2.151}, {"member": "Ag", "note": "In [Ag(NO₃)(H₂O)₃].", "B3LYP-D4": 2.537}, {"member": "Au", "note": "In [Au(NO₃)(H₂O)].", "B3LYP-D4": 2.046}]}]}